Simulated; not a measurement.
{"formula": "BaCuF5", "space_group": "Imma", "property": "effective masses", "method": {"name": "r²SCAN without spin–orbit coupling or phonons, as the bare bands' conductivity masses, averaged over each edge's carriers at 300 K", "program": "The DFT code and BoltzTraP2 26.3.1"}, "notes": ["A carrier's mass is the harmonic mean over directions.", "The distance to the next band is the least at one k-point, among the states within 0.1 eV of the edge.", "The moments are held in their order, which a real crystal may have lost at 300 K. Another order, even of nearly the same energy, can halve or double a heavy mass.", "Values are capped at 50 mₑ. A heavier mass is only rough, and the interpolation's noise can make it far too light.", "Coordinates of k are in the reciprocal axes of the conventional cell.", "The remaining notes are on the crystal's structure and ground state.", "r²SCAN can choose the wrong magnetic order, or give one to a crystal that really has none."], "caution": "Some of these results are doubtful; see the notes after them.", "values": {"electron_mass_mₑ": 5.1, "electron_masses_by_direction_mₑ": {"along b": 1.8, "along c": "over 50", "along a": "over 50"}, "electron_density_of_states_mass_mₑ": 10, "effective_density_of_conduction_states_at_300_K_per_cm3": 7.9e+20, "conduction_bottom_at": "zone-boundary point k = (0, 0.5, 0.5)", "distance_to_the_next_conduction_band_of_its_spin_eV": 0.63, "hole_mass_mₑ": 12, "hole_masses_by_direction_mₑ": {"along a": 9.2, "along c": 9.7, "along b": 25}, "hole_density_of_states_mass_mₑ": 13, "effective_density_of_valence_states_at_300_K_per_cm3": 1.2e+21, "valence_top_at": "Γ", "distance_to_the_next_valence_band_of_its_spin_eV": 0.13}, "structure": {"cell": {"a": 7.636, "b": 7.498, "c": 7.449}, "sites": [["Ba", "4e", 0, 0.25, 0.4646], ["Cu", "4a", 0, 0, 0], ["F", "4e", 0, 0.25, 0.0639], ["F", "8f", 0.245, 0, 0], ["F", "8h", 0, 0.0433, 0.7535]], "relaxed_in": "r²SCAN", "starting_structure": "a calculated one from the Alexandria database"}, "ground_state": {"method": "r²SCAN", "program": "dft", "energy_above_hull_meV_per_atom": 48, "magnetic_order": "antiferromagnetic"}, "notes_on_the_results": {"notes": ["Electrons, whose edge lies at the zone-boundary point k = (0, 0.5, 0.5): 1.78 mₑ along b, 56 along c and 130 along a, with a harmonic mean of 5.11. Their density-of-states mass, with all bands and valleys, is 10.0 mₑ. At the edge's own wavevector, the next band of its spin lies 0.78 eV higher. Among the states within 0.1 eV of the edge, that vertical distance falls to about 0.63 eV.", "HSE06 puts the valence top at zone-boundary point k = (1, 0, 0), so the holes' masses may differ from these.", "The gap of these bands, 1.42 eV, is well under HSE06's, 3.48, but HSE06 can overstate the gaps of such compounds, so either may be the nearer.", "The remaining notes are on the crystal's structure and ground state.", "Another structure of this formula, one built by analogy with a form of CuMgF₅, in space group P-1, lies 24 meV per atom below the crystal.", "Without a U, the gap in r²SCAN of a compound with moments on an open d shell can be several times too narrow."], "on_the_method": {"known_error": "We have no test on magnets or on bands as narrow as its electrons' and holes', whose masses depend strongly on the functional, and whose real carriers often hop as small polarons."}}, "run_times": {"this_property": ["r²SCAN single point with band energies, 5 runs (14 atoms, 192 k-points, spin-polarised): from 21 s (bands at 78 k-points) to 50 s (bands at 320 k-points) on 16 vCPUs (AMD EPYC), summing to 3.5 min.", "BoltzTraP2, band interpolation and Boltzmann transport (14 atoms, 8 bands, 601 irreducible k-points): 8 s on 4 vCPUs (AMD EPYC).", "Together these used 57 vCPU-minutes."]}}